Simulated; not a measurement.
{"formula": "C9H10Br2N2O3", "space_group": "P-1", "property": "Bader charges", "method": {"name": "r²SCAN+rVV10, with Bader's analysis of the density", "program": "our DFT code", "known_error": "In our tests on over 100 crystals, our DFT code's and VASP's mean charges of an element differed by 0.01 e in the median, and by about 0.3 e at most, in perchlorates, where our DFT code's match a calculation with all the electrons."}, "notes": ["Sites are numbered by element in the order of the structure's list, and are given only where an element's atoms differ by 0.05 e or more.", "A Bader charge is not an oxidation state: in a salt it's usually smaller, and in an alloy it also counts how the atoms share the space.", "Our own script averages the atoms' charges, and gives any maximum of the density on a bond between two like atoms of a non-metal or metalloid to those atoms.", "The remaining notes are on the crystal's structure and ground state.", "In a crystal of molecules, the gap in r²SCAN+rVV10 was typically 35 to 45% narrower than by G₀W₀ in our tests."], "values": {"mean_charges_e": {"C": 0.51, "H": 0.17, "O": -1.25, "N": -1.29, "Br": 0.0}, "charges_of_unlike_sites_e": {"C1": 1.67, "C2": 0.0, "C3": 0.32, "C4": 0.39, "C5": 0.42, "C6": -0.06, "C7": 0.39, "C8": 0.0, "C9": 1.51, "H1": 0.07, "H2": 0.04, "H3": 0.66, "H4": 0.06, "H5": 0.05, "H6": 0.07, "H7": 0.48, "H8": 0.1, "H9": 0.07, "H10": 0.12}, "mean_basin_volumes_Å3": {"C": 8.3, "H": 5.7, "O": 17.6, "N": 11.9, "Br": 33.7}}, "structure": {"cell": {"a": 7.628, "b": 9.23, "c": 8.896, "alpha": 105.49, "beta": 106.85, "gamma": 95.17}, "sites": [["C", "2i", 0.0084, 0.1996, 0.3627], ["C", "2i", 0.1714, 0.8707, 0.6261], ["C", "2i", 0.1996, 0.2465, 0.945], ["C", "2i", 0.2586, 0.7615, 0.5208], ["C", "2i", 0.2717, 0.5303, 0.0291], ["C", "2i", 0.3896, 0.65, 0.1604], ["C", "2i", 0.4339, 0.4291, 0.2124], ["C", "2i", 0.4933, 0.5865, 0.2759], ["C", "2i", 0.4961, 0.3125, 0.2874], ["H", "2i", 0.0589, 0.2229, 0.9501], ["H", "2i", 0.1443, 0.9666, 0.5772], ["H", "2i", 0.1911, 0.1476, 0.2552], ["H", "2i", 0.1565, 0.6994, 0.4007], ["H", "2i", 0.192, 0.2461, 0.8206], ["H", "2i", 0.2689, 0.9222, 0.7515], ["H", "2i", 0.2516, 0.5493, 0.5733], ["H", "2i", 0.2753, 0.1595, 0.9778], ["H", "2i", 0.3713, 0.8275, 0.5016], ["H", "2i", 0.403, 0.3528, 0.6062], ["O", "2i", 0.0675, 0.1023, 0.2583], ["O", "2i", 0.0906, 0.3302, 0.4412], ["O", "2i", 0.3974, 0.1836, 0.2491], ["N", "2i", 0.2976, 0.3958, 0.0599], ["N", "2i", 0.3343, 0.6508, 0.5982], ["Br", "2i", 0.1012, 0.543, 0.8387], ["Br", "2i", 0.3952, 0.8573, 0.1806]], "relaxed_in": "r²SCAN+rVV10", "starting_structure": "a measured one from the Crystallography Open Database"}, "ground_state": {"method": "r²SCAN+rVV10", "program": "our DFT code", "energy_above_hull_meV_per_atom": 271, "magnetic_order": "none"}, "notes_on_the_results": {"notes": ["The basins leave out 3% of the cell, where the density is under 0.001 electrons per bohr³.", "The remaining notes are on the crystal's structure and ground state.", "Its volume ends 6% smaller than in the measured structure from which it began. The calculation leaves out thermal and zero-point expansion."]}, "run_times": {"this_property": ["Our DFT code, r²SCAN+rVV10 single point with Bader charges (52 atoms, 80 k-points): 33 s on 16 vCPUs (AMD EPYC)."]}}